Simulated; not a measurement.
{"formula": "GeIrO4", "space_group": "Cmmm", "property": "a calculation that gave no result", "of": {"calculation": "magnetocrystalline anisotropy", "settings": {"functional": "r2SCAN", "self-consistent": false}}, "method": {"name": "magnetocrystalline anisotropy, for the crystal as relaxed in r²SCAN", "program": "dft"}, "notes": ["The remaining notes are on the crystal's structure and ground state.", "Without a U, r²SCAN can turn an insulating oxide or halide with moments into a metal.", "The magnetic orders were compared without spin–orbit coupling, which is strong on Ir, and can change which is lowest.", "r²SCAN can give a metal moments that are too large, or that the real one lacks, and can choose the wrong order."], "caution": "The crystal's structure or ground state is in some doubt; see the notes after the results.", "structure": {"cell": {"a": 6.296, "b": 6.34, "c": 3.033}, "sites": [["Ge", "2a", 0, 0, 0], ["Ir", "2c", 0.5, 0, 0.5], ["O", "4g", 0.2986, 0, 0], ["O", "4j", 0, 0.1868, 0.5]], "relaxed_in": "r²SCAN", "starting_structure": "a calculated one from the Open Quantum Materials Database"}, "ground_state": {"method": "r²SCAN", "program": "dft", "energy_above_hull_meV_per_atom": 99, "magnetic_order": "antiferromagnetic", "kind_of_order_is_decided_in_this_method": false}, "notes_on_the_results": {"notes": ["The anisotropy is not settled, since the spins' response to spin–orbit coupling could not be solved.", "The remaining notes are on the crystal's structure and ground state.", "The magnetic order is undecided, since the lowest states are too close to rank with confidence.", "Spin–orbit coupling takes the ground state's density of states at the Fermi level from 0.24 to 0.31 per eV per atom."]}, "run_times": {"this_calculation": ["r²SCAN single point with force-theorem magnetic anisotropy, stopped by an error (12 atoms, 360 k-points, spin-polarised): 39 s on 16 vCPUs (AMD EPYC)."]}}